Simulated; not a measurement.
{"formula": "Ba2N2Te", "space_group": "C2/c", "property": "magnetic ground state among collinear orders", "method": {"name": "r²SCAN+rVV10", "program": "dft", "known_error": "On insulators without a U in our tests, it told rightly whether a magnet has a net moment or is an antiferromagnet in 124 of 135, missed measured ordered moments by 0.4 μB on average, and gave an order to 9 of 22 that really have none. Its competing phases and elements may have used any of our builds. Put on one zero, their energies agreed within 0.13 meV per atom in nine of ten, but about one magnetic run in fifty ended in another state."}, "notes": ["The moments are spins alone, and a site's is that within a sphere whose radius is about 0.4 of its atom's shortest bond.", "The values with spin–orbit coupling rest on a further run, with no atom moved and the spins started along c. All the others leave it out."], "caution": "Some of these results are doubtful; see the notes after them.", "values": {"magnetic_order": "antiferromagnetic", "kind_of_order_is_decided_in_this_method": true, "net_moment_μB_per_formula_unit": 0.0, "site_moments_μB": {"N": [0.24, -0.24]}, "with_spin_orbit": {"sizes_of_spin_moments_μB": {"N": 0.24}}, "without_it_on_the_same_k_points": {"sizes_of_spin_moments_μB": {"N": 0.24}}, "list_of_orders": [{"order": "the ground state's order (spins opposed in all of the N–N pairs at 3.85 Å, half at 4.18 Å, half at 7.22 Å and none at 7.42 Å)", "energy_meV_per_magnetic_atom": -56}, {"order": "spins opposed in all of the N–N pairs at 3.85 Å, half at 4.18 Å, half at 7.22 Å and all at 7.42 Å", "energy_meV_per_magnetic_atom": -55}, {"order": "spins opposed in none of the N–N pairs at 3.85 Å, all at 4.18 Å, none at 7.22 Å and none at 7.42 Å", "energy_meV_per_magnetic_atom": -1.4}, {"order": "spins opposed in none of the N–N pairs at 3.85 Å, all at 4.18 Å, all at 7.22 Å and none at 7.42 Å", "energy_meV_per_magnetic_atom": 0.0}, {"order": "parallel spins", "energy_meV_per_magnetic_atom": 0}]}, "structure": {"cell": {"a": 15.527, "b": 4.64, "c": 7.941, "beta": 101.88}, "sites": [["Ba", "8f", 0.1413, 0.2161, 0.1394], ["N", "8f", 0.2312, 0.3524, 0.5263], ["Te", "4e", 0, 0.7195, 0.25]], "relaxed_in": "r²SCAN+rVV10", "starting_structure": "a calculated one from the Alexandria database"}, "ground_state": {"method": "r²SCAN+rVV10", "program": "dft", "energy_above_hull_meV_per_atom": 78}, "notes_on_the_results": {"notes": ["By their coarse meshes of k-points, the list's energies can be several meV off.", "Spins are parallel out to 1.23 Å, and opposed in all of the N–N pairs at 3.77 Å and in half at 4.18 Å.", "This is the lowest state found from seven collinear starts. The list's distances and energies, per N, are from rougher runs with fewer k-points, on the structure relaxed from parallel spins. With the two compared states relaxed and with the full k-points, this state lies 59 meV per N below parallel spins. The list leaves out further states, from +2.9 up. In the list, the states at −1.4, 0.0 and 0 are metals.", "In its magnetic order, a distortion shifts atoms by up to 0.01 Å, which is averaged out in the structure that is given.", "Where a spin is spread over several atoms, as here, the gap in r²SCAN+rVV10 was typically about half of HSE06's in our tests."]}}